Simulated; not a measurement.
{"formula": "CuI", "space_group": "F-43m", "property": "sound speeds, the Debye temperature, and rough estimates of the thermal conductivity", "method": {"name": "Christoffel's equation for sound, starting from the crystal as relaxed in BEEF-vdW", "program": "VASP 6.6.1", "run_in": "BEEF-vdW", "by_quantity": ["Debye temperature, longitudinal speed of sound, transverse speed of sound: BEEF-vdW, from the elastic constants"], "in_general": "The elastic constants, from strained cells in the ground state's own method, give the speeds and the Debye temperature. Cahill's model gives the conductivity of a glass, and Slack's formula a rough one for the crystal, with no scattering calculated and the anharmonicity guessed from Poisson's ratio. In our test on 51 measured crystals, with r²SCAN's elastic constants, Slack's was typically off by a factor of 2.6, either way. The ground state's own program gives the stresses. Our own scripts fit the elastic constants to them, and apply the published formulas."}, "values": {"longitudinal_sound_speed_of_a_polycrystal_in_km/s": 3.05, "shear_sound_speed_of_a_polycrystal_in_km/s": 1.57, "Debye_mean_of_the_sound_speeds_in_km/s": 1.73, "highest_sound_speed_in_any_direction_in_km/s": 3.28, "lowest_sound_speed_in_any_direction_in_km/s": 1.19, "acoustic_impedance_of_a_polycrystal_in_MRayl": 16.4, "Debye_temperature_from_the_elastic_constants_in_K": 167, "least_lattice_thermal_conductivity_at_300_K_by_Cahill's_model_in_W/(m_K)": 0.35, "lattice_thermal_conductivity_at_300_K_by_Slack's_formula_in_W/(m_K)": 2.4}, "structure": {"cell": {"a": 6.166}, "sites": [["Cu", "4a", 0, 0, 0], ["I", "4c", 0.25, 0.25, 0.25]], "relaxed_in": "BEEF-vdW", "starting_structure": "a measured one from the Crystallography Open Database"}, "notes_on_the_results": {"notes": ["Sound, from the elastic constants by VASP's BEEF-vdW: in a polycrystal 3.05 km/s lengthwise and 1.57 in shear, from a bulk modulus of 32.5 GPa, a shear modulus of 13.2 GPa and a density of 5.40 g/cm³. Its acoustic impedance is 16.4 MRayl.", "The three waves' speeds in km/s are 2.81, 1.89 and 1.89 along a. Over all directions they range from 1.19 to 3.28.", "Debye temperature: 167 K, from a mean speed of 1.73 km/s, which is over the single crystal's directions and weights the slowest waves most.", "Cahill's model gives 0.35 W/(m K) at 300 K for the conductivity that its lattice would have as a glass, which is roughly the least that it could have.", "Slack's formula gives 2.4 W/(m K) at 300 K, for 2 atoms in the primitive cell and a Grüneisen parameter of 1.91, which is only guessed from Poisson's ratio, 0.32. No scattering of phonons was calculated."]}, "run_times": {"this_calculation": ["The learned potential PET-OMat, finite-difference Hessian to precondition DFT's relaxation, 2 runs (2 atoms): 8 s each on 4 vCPUs (AMD EPYC).", "VASP, BEEF-vdW relaxation in a fixed cell for the elastic constants, 2 runs (2 atoms, 7×7×7 k-mesh, 3 steps): 43 to 62 s each on 16 vCPUs (AMD EPYC).", "Together these used 29 vCPU-minutes."]}}